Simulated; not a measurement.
{"formula": "Ca2Ag3Sn5", "space_group": "Cmc2_1", "property": "Mössbauer parameters", "of": {"nucleus": "119Sn"}, "method": {"name": "r²SCAN", "program": "dft", "known_error": "In our tests its isomer shifts missed 27 measured ones by 0.12 mm/s on average, and its splittings were typically a quarter off, and too large for tin(II)."}, "notes": ["The parameters are for atoms at rest. Velocities are for the γ ray of 23.87 keV. The splitting has the sign of eQVzz, for the excited level's tabulated quadrupole moment Q of −132 mb (Stone, IAEA, INDC(NDS)-0833, 2021). A site's number counts its element's sites in the structure's order.", "The isomer shift is against CaSnO₃ or SnO₂, from the density at the nucleus by a straight line that is fitted to the measured shifts of 27 sites. How well it ranks similar crystals hasn't been tested.", "Spin–orbit coupling is left out, which can move the gradients at and beside Sn. In our tests it moved some heavy elements' by next to nothing, and Bi's in Bi₂Se₃ by over half.", "Where the asymmetry is near 1, the signs and Vzz's axis say little.", "The remaining notes are on the crystal's structure and ground state.", "r²SCAN puts grey tin, the reference for Sn, about 0.1 eV per atom too far below white tin, the metal (against the real difference in Mehl et al., arXiv:2010.07168). So a metal's formation energy can be about 0.1 eV too high for each Sn atom, as our fit to measured intermetallics also finds, with a wide scatter. That changes its energy above the hull only where elemental Sn is a competing phase."], "values": {"sites": {"Sn1": {"isomer_shift_mm_per_s": 2.24, "quadrupole_splitting_mm_per_s": -1.65, "Vzz_1e21_V_per_m2": 19.5, "asymmetry": 0.36, "Vzz_axis": "at 79° to its shortest bond (to Ag)"}, "Sn2": {"isomer_shift_mm_per_s": 2.43, "quadrupole_splitting_mm_per_s": 0.59, "Vzz_1e21_V_per_m2": -6.26, "asymmetry": 0.9, "Vzz_axis": "at 36° to its shortest bond (to Ag)"}, "Sn3": {"isomer_shift_mm_per_s": 2.4, "quadrupole_splitting_mm_per_s": 0.56, "Vzz_1e21_V_per_m2": -5.9, "asymmetry": 0.96, "Vzz_axis": "along a"}, "Sn4": {"isomer_shift_mm_per_s": 2.76, "quadrupole_splitting_mm_per_s": 0.82, "Vzz_1e21_V_per_m2": -9.15, "asymmetry": 0.69, "Vzz_axis": "along b (towards a neighbouring Ag)"}, "Sn5": {"isomer_shift_mm_per_s": 2.04, "quadrupole_splitting_mm_per_s": -0.61, "Vzz_1e21_V_per_m2": 7.33, "asymmetry": 0.03, "Vzz_axis": "towards a neighbouring Ag"}}, "mean_isomer_shift_mm_per_s": 2.37}, "structure": {"cell": {"a": 4.722, "b": 27.275, "c": 7.651}, "sites": [["Ca", "4a", 0, 0.0196, 0], ["Ca", "4a", 0, 0.3282, 0.0203], ["Ag", "4a", 0, 0.1046, 0.7216], ["Ag", "4a", 0, 0.2749, 0.5269], ["Ag", "4a", 0, 0.4502, 0.7903], ["Sn", "4a", 0, 0.1008, 0.3447], ["Sn", "4a", 0, 0.2046, 0.817], ["Sn", "4a", 0, 0.2088, 0.2327], ["Sn", "4a", 0, 0.3821, 0.4898], ["Sn", "4a", 0, 0.4523, 0.1778]], "relaxed_in": "r²SCAN", "starting_structure": "a calculated one from the Alexandria database"}, "ground_state": {"method": "r²SCAN", "program": "dft", "energy_above_hull_meV_per_atom": 79, "magnetic_order": "none"}, "notes_on_the_results": {"notes": ["By Löwdin's projections, Sn1's valence shell holds 1.57 s and 2.98 p electrons, of which the p orbital along the axis of Vzz holds 0.81 electrons, and the two across it 1.09 each on average; Sn4's valence shell holds 1.72 s and 2.65 p electrons, of which the p orbital along the axis of Vzz holds 0.97 electrons, and the two across it 0.84 each on average; Sn5's valence shell holds 1.52 s and 3.17 p electrons, of which the p orbital along the axis of Vzz holds 0.99 electrons, and the two across it 1.09 each on average. These counts move charge from anions to cations, so they compare only between sites with like neighbours, and to about 0.03 electron. In our tests such counts followed large changes of a gradient, but not always those of about 10%. In a few test crystals an s electron was worth about +3.6 mm/s of shift, and a p electron −0.4."]}, "run_times": {"this_property": ["r²SCAN single point with electric field gradients, 2 runs (20 atoms): 1.8 min (288 k-points) and 2.0 min (450 k-points) on 16 vCPUs (Intel Xeon).", "r²SCAN single point (20 atoms, 288 k-points): 2.1 min on 16 vCPUs (Intel Xeon).", "Together these used 95 vCPU-minutes."]}}